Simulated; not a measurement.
{"formula": "MoNi9Zn2", "space_group": "P4/mmm", "property": "orbital make-up of the electronic states", "method": {"name": "r²SCAN, with Löwdin's projections of the states", "program": "our DFT code", "known_error": "In our tests on 61 crystals, our DFT code and VASP agreed within 0.05 eV on a centre and 1 point on a share nine times in ten, but another choice of orbitals often changes a share by 10 to 60% of itself, and typically moves a centre by 0.1 eV, or by 0.3 for an early metal's d and 0.7 for a metal's p."}, "notes": ["Our DFT code projects the states on free atoms' orbitals, made orthogonal by Löwdin's method, and our own script averages over energy, so counts and shares are approximate.", "A shell's centre is the mean energy of the middle 80% of its filled states, over all its element's atoms, and its marks are the means around their 10% and 90% points. Its count includes its share of the bonds, so a formally empty shell has one too.", "In our tests against measurement (in arXiv:1505.05245 and arXiv:2007.11150), r²SCAN put the d states of Zn and Cd 1.6 to 3.2 eV too high.", "Energies are from the Fermi level, and states are counted down to −12 eV, or −17 for Mo 4d and Zn 3d. A shell may have gaps between its marks, so its centre is a mean and needn't be a level. Weight in a distant band can pull a mark far out, and the centre too.", "Densities of states are of both spins, and are converged to about 5%, except beside narrow peaks and in dips. Those at the Fermi level are averaged over about 0.1 eV, so beside a steep edge they take in its tail.", "The rest of the states lies in shells that aren't named, such as most elements' outer s, or in no orbital, as between the atoms. Most metals' empty p shells aren't projected on, so their neighbours' counts and shares take in part of that weight.", "The remaining notes are on the crystal's structure and ground state.", "r²SCAN can give a metal moments that are too large, or that the real one lacks, and can choose the wrong order."], "caution": "The crystal's structure or ground state is in some doubt; see the notes after the results.", "structure": {"cell": {"a": 3.557, "c": 10.6}, "sites": [["Mo", "1a", 0, 0, 0], ["Ni", "1c", 0.5, 0.5, 0], ["Ni", "2e", 0, 0.5, 0.5], ["Ni", "2h", 0.5, 0.5, 0.3348], ["Ni", "4i", 0, 0.5, 0.1669], ["Zn", "2g", 0, 0, 0.3365]], "relaxed_in": "r²SCAN", "starting_structure": "a calculated one from the Alexandria database"}, "values": {"filled_shells": {"Mo 4d": {"electrons_per_atom": 5.4, "centre_eV": -3.75, "lower_mark_eV": -5.5, "upper_mark_eV": -1.1}, "Ni 3d": {"electrons_per_atom": 8.9, "centre_eV": -2.07, "lower_mark_eV": -3.9, "upper_mark_eV": -0.7}, "Zn 3d": {"electrons_per_atom": 10.0, "centre_eV": -7.28, "lower_mark_eV": -7.5, "upper_mark_eV": -6.5}}, "states_at_the_fermi_level_per_eV_per_atom": 0.5, "mean_states_per_eV_per_atom_in_ranges_from_the_fermi_level": {"−1.5 to 0 eV": 1.71, "−0.3 to 0 eV": 0.53, "0 to 0.3 eV": 0.6, "0 to 1.5 eV": 0.65}, "shares_at_the_fermi_level_percent": {"Ni 3d": 79, "Mo 4d": 10, "the rest": 11}, "states_at_the_fermi_level_per_eV_per_atom_of_its_element": {"Mo 4d": 0.59, "Ni 3d": 0.53, "Zn 3d": 0.01}}, "ground_state": {"method": "r²SCAN", "program": "our DFT code", "energy_above_hull_meV_per_atom": 5, "magnetic_order": "antiferromagnetic", "kind_of_order_is_decided_in_this_method": false}, "notes_on_the_results": {"notes": ["Within 1.5 eV of the Fermi level the density of states, per eV and atom and averaged over about 0.1 eV, is highest (2.54) at −1.25 eV. Within 1.5 eV of the Fermi level it is lowest (0.33) at the upper end of that range.", "The remaining notes are on the crystal's structure and ground state.", "The magnetic order is undecided, since the lowest states are too close to rank with confidence."]}, "run_times": {"this_property": ["Our DFT code, r²SCAN single point with density of states (24 atoms, 300 k-points, 1,296-point k-mesh for the density of states, spin-polarised): 1.8 min on 16 vCPUs (AMD EPYC)."]}}